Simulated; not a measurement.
{"formula": "Mn3Sn", "space_group": "Cmcm", "property": "the thermal expansion, the Grüneisen parameter, and the volume and bulk modulus when warm", "method": {"name": "quasi-harmonic phonons, starting from the crystal as relaxed in r²SCAN", "program": "The DFT code; the learned potential PET-OMat", "settings": {"functional": "PBEsol", "axes": false}, "run_in": "PBEsol", "by_quantity": ["bulk modulus: PBEsol, Reuss's bound at 300 K, on the crystal relaxed again in that", "Grüneisen parameter: PBEsol, quasi-harmonic to first order, at 300 K, on the crystal relaxed again in that; relaxed again to a c axis 9% shorter than its ground state's", "heat capacity: PBEsol, quasi-harmonic to first order, at constant pressure, with the electrons' part, if any, at 300 K, on the crystal relaxed again in that; relaxed again to a c axis 9% shorter than its ground state's", "linear thermal expansion: PBEsol, quasi-harmonic to first order, at 300 K, on the crystal relaxed again in that; relaxed again to a c axis 9% shorter than its ground state's; a mean over directions", "mean linear thermal expansion: PBEsol, quasi-harmonic to first order, on the crystal relaxed again in that; relaxed again to a c axis 9% shorter than its ground state's; a mean over directions"], "in_general": "Phonons at a few wavevectors are calculated with the crystal pulled and pushed, after relaxing it in the chosen functional. Grüneisen's relation gives the expansion, at the volume of 0 K. Further anharmonicity and magnetic disorder are left out. For 50 simple crystals at 300 K, PBEsol and r²SCAN were typically 5–10% off measurement, and one time in ten a quarter off (Adachi, 2009; Corruccini and Gniewek, 1961; others). The DFT code gives the forces and stresses. Our own scripts take the compliance and the phonons by finite differences, and sum over the modes. Learned potentials, on structures that they relaxed, usually guide the choice of wavevectors and swelling.", "caveats": ["Learned potentials only chose its wavevectors and screened its stability.", "Here the full approximation takes each frequency as a straight line in the strain. In our test on seven cubic crystals, a fifth to a third of its rise over the first-order value came from that simplification.", "This first-order formula was chosen here over the full quasi-harmonic one because it matched measured expansions better, and this crystal may have been among those compared.", "Real crystals have a little extra Mn on the Sn sites. This is the ideal Mn₃Sn."]}, "caution": "Some of these results are doubtful; see the notes after them.", "structure": {"cell": {"a": 5.746, "b": 9.912, "c": 4.666}, "sites": [["Mn", "4c", 0, 0.1494, 0.25], ["Mn", "8g", 0.2482, 0.9129, 0.25], ["Sn", "4c", 0, 0.6687, 0.25]], "relaxed_in": "r²SCAN", "starting_structure": "a measured one from the Crystallography Open Database"}, "values": {"mean_linear_thermal_expansion_at_300_K_by_PBEsol_in_10⁻⁶/K": "12.9 (relaxed again to a c axis 9% shorter than its ground state's)", "mean_linear_thermal_expansion_from_300_to_1000_K_by_PBEsol_in_10⁻⁶/K": "13.6 (relaxed again to a c axis 9% shorter than its ground state's)", "mean_Grüneisen_parameter_at_300_K_by_PBEsol": "1.71 (relaxed again to a c axis 9% shorter than its ground state's)", "thermal_pressure_coefficient_at_300_K_by_PBEsol_in_MPa/K": "5.05 (relaxed again to a c axis 9% shorter than its ground state's)", "Reuss_bulk_modulus_at_300_K_by_PBEsol_in_GPa": "125.0 (and 134.2 at 0 K without vibrations)", "heat_capacity_at_constant_pressure_at_300_K_by_PBEsol_in_J/(K·mol_of_atoms)": "24.7 (relaxed again to a c axis 9% shorter than its ground state's)", "volume_at_300_K_with_vibrations_by_PBEsol_in_Å³_per_atom": "13.73 (and 13.55 without them)", "mean_linear_thermal_expansion_at_300_K_in_the_full_quasi-harmonic_approximation_by_PBEsol_in_10⁻⁶/K": 14.0, "share_of_the_positive_part_of_the_expansion_at_300_K_that_modes_with_a_negative_Grüneisen_parameter_cancel_by_PBEsol_in_%": 0}, "notes_on_the_results": {"notes": ["Thermal expansion, quasi-harmonic to first order, in the DFT code with PBEsol, after relaxing the crystal again in that method, to 13.55 Å³ per atom (18% less than in r²SCAN). Its largest moment there is 2.29 μB, where r²SCAN gave 3.85. The phonons are frozen waves at 2 special wavevectors, in supercells of up to 32 atoms, with the crystal pulled and pushed by up to 0.8%. The wavevectors were chosen by the learned potential PET-OMat, which gives 14.1 × 10⁻⁶/K for the mean coefficient, on a structure that the potential relaxed and DFT didn't. In our tests such a set typically missed a denser one's mean coefficient by 1%, and one time in ten by 4%.", "Structure in PBEsol: {\"group\": \"Cmcm\", \"cell\": {\"a\": 5.41, \"b\": 9.394, \"c\": 4.266}, \"sites\": [[\"Mn\", \"4c\", 0, 0.1359, 0.25], [\"Mn\", \"8g\", 0.2376, 0.9208, 0.25], [\"Sn\", \"4c\", 0, 0.6697, 0.25]]} Neighbours: Mn1 has 8 Mn (2 at 2.39, 4 at 2.55 and 2 at 3.03 Å) and 4 Sn (2 at 2.72 and 2 at 2.81 Å). Mn2 has 8 Mn at 2.39 to 3.03 Å and 4 Sn (1 at 2.69, 2 at 2.70 and 1 at 2.74 Å) [anticuboctahedron]. Sn has 12 Mn at 2.69 to 2.81 Å [anticuboctahedron]. The shortest Sn–Sn distance is 3.76 Å.", "At 300 K the mean linear coefficient is 12.9 × 10⁻⁶/K. The mean coefficient is 8.4 at 100 K, 11.9 at 200 K, 13.3 at 400 K, 13.5 at 500 K, 13.7 at 700 K, 13.9 at 1000 K and 14.1 at 1300 K, and averages 13.6 from 300 to 1000 K. The modes and the stiffness are kept as at 0 K, so a real crystal's coefficient usually rises further when hot.", "At 300 K the coefficient is the mean Grüneisen parameter, 1.71, times the heat capacity, 2.95 J/(K cm³), over three times the bulk modulus, 130.7 GPa by Reuss's bound, all at the volume that zero-point motion gives at 0 K. The first two multiply to the thermal pressure coefficient, by which the pressure rises at fixed volume: 5.05 MPa/K. The full quasi-harmonic approximation, which lets the crystal soften as it swells, gives 14.0 × 10⁻⁶/K, which is no surer. Here the full approximation takes each frequency as a straight line in the strain. In our test on seven cubic crystals, a fifth to a third of its rise over the first-order value came from that simplification.", "The lowest third of the modes, at 98 cm⁻¹ on average and with 57% of their kinetic energy on Mn, have a Grüneisen parameter of 1.75, and add 4.4 × 10⁻⁶/K to the mean coefficient. For the middle third (180 cm⁻¹, 85% on Mn) those are 1.75 and 4.2, and for the highest (240 cm⁻¹, 83% on Mn) 1.77 and 4.1. In our test, a finer set of wavevectors typically moved such a parameter by under 0.1, but by up to 0.4, and a frequency by up to 6%. The electrons add 0.1 × 10⁻⁶/K to the mean coefficient. No mode at these wavevectors has a negative Grüneisen parameter.", "Zero-point motion changes the static crystal's volume by +0.50%, and warming to 300 K by a further +0.81%, which makes 13.73 Å³ per atom. That takes the bulk modulus from the static crystal's 134.2 GPa to 125.0. The heat capacity at 300 K is 24.2 J/(K·mol of atoms) at constant volume, and 24.7 at constant pressure. Of each, 0.8 is the electrons'.", "The calculated modes' frequencies follow, in cm⁻¹ at the volume of 0 K, with each one's Grüneisen parameter under an even pressure in brackets. At q = (0, 1/2, 0), which stands for 50.0% of the zone: 36 (4.11), 40 (1.75), 79 (2.44), 87 (1.19), 102 (1.27), 124 (1.24), 125 (2.60), 143 (2.07), 154 (1.74), 162 (1.69), 166 (1.86), 180 (1.35), 187 (1.77), 195 (1.79), 200 (1.72), 218 (1.87), 220 (1.34), 221 (1.70), 231 (1.97), 244 (1.76), 245 (1.54), 250 (1.57), 253 (1.53), 253 (2.00). At q = (0, 1/2, 1/2), which stands for 50.0% of the zone: 2 × 72 (0.85), 2 × 97 (1.77), 2 × 120 (1.35), 2 × 126 (1.64), 2 × 157 (1.91), 2 × 180 (1.51), 2 × 182 (1.63), 2 × 195 (2.18), 2 × 216 (1.55), 2 × 228 (2.00), 2 × 250 (2.03), 2 × 266 (1.69). Here q is in the reciprocal axes of the conventional cell.", "In DFT the crystal is stable at the wavevectors that were calculated, near the volume that zero-point motion gives it, and hasn't been tested elsewhere. The electrons are smeared by 0.25 eV, which can hide an instability that comes from states near the Fermi level. The crystal is stable throughout the zone in the learned potential PET-OMat, on a structure that the potential relaxed and DFT didn't. Left out are defects, melting and other changes of phase, and any anharmonicity beyond the modes' shift with strain. The spins keep their order at 0 K, so what its loss does to the volume, which makes Invar and other magnets shrink, is left out too. In our test the first-order coefficient in plain PBEsol was 12% too low for Ti, and 14% for Cu.", "In PBEsol the crystal relaxed again to a c axis 9% shorter than its ground state's. So a difference from a value for the ground state's structure may be partly the structure's."], "on_the_method": {"caveats": ["In PBEsol the crystal relaxed again to a c axis 9% shorter than its ground state's. So a difference from a value for the ground state's structure may be partly the structure's.", "The crystal is stable throughout the zone in the learned potential PET-OMat, on a structure that the potential relaxed and DFT didn't. Left out are defects, melting and other changes of phase, and any anharmonicity beyond the modes' shift with strain. The spins keep their order at 0 K, so what its loss does to the volume, which makes Invar and other magnets shrink, is left out too. In our test the first-order coefficient in plain PBEsol was 12% too low for Ti, and 14% for Cu.", "The wavevectors were chosen by the learned potential PET-OMat, which gives 14.1 × 10⁻⁶/K for the mean coefficient, on a structure that the potential relaxed and DFT didn't. In our tests such a set typically missed a denser one's mean coefficient by 1%, and one time in ten by 4%.", "For the middle third (180 cm⁻¹, 85% on Mn) those are 1.75 and 4.2, and for the highest (240 cm⁻¹, 83% on Mn) 1.77 and 4.1. In our test, a finer set of wavevectors typically moved such a parameter by under 0.1, but by up to 0.4, and a frequency by up to 6%."]}}, "run_times": {"this_calculation": ["PBEsol single point (16 atoms, 36 k-points, spin-polarised): 50 s on 4 vCPUs (AMD EPYC).", "PBEsol single point, 35 runs (spin-polarised): from 30 s (16 atoms, 432 k-points) to 5.8 min (32 atoms, 72 k-points) on 16 vCPUs, summing to 72 min.", "PBEsol relaxation, 2 runs (16 atoms, spin-polarised): 27 s (180 k-points, 3 steps) and 2.1 min (144 k-points, 11 steps) on 16 vCPUs (AMD EPYC).", "The learned potential PET-OMat, relaxation, and quasi-harmonic phonons in supercells (8-atom unit cell): 50 s on 4 vCPUs (Intel Xeon).", "Together these used 20 vCPU-hours."]}}